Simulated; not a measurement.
{"formula": "NaVO(PO4)", "space_group": "Pnma", "property": "refractive index and optical absorption", "method": {"name": "r²SCAN+U by independent particles, moved to HSE06's gap, without excitons, local fields, phonons or spin–orbit coupling", "program": "dft", "known_error": "We have no test on magnets, and in our tests on 54 other crystals with direct gaps over 1.2 eV, it missed the refractive index measured below the gap by 3% on average."}, "notes": ["In a magnet one shift for all transitions is crude, and those within an ion's own shell, which colour many such crystals, are missing.", "The onsets share the error of HSE06's gap. In our tests on seven magnetic oxides of Ti or V, HSE06's gap was 0.9 to 2.2 eV wider than the measured one.", "Coordinates of k are in the reciprocal axes of the conventional cell.", "The remaining notes are on the crystal's structure and ground state.", "r²SCAN+U can choose the wrong magnetic order, or give one to a crystal that really has none.", "A U can give moments to a compound with one d electron that really has none, as it does the metal SrVO₃, and VO₂, whose ions really pair."], "structure": {"cell": {"a": 7.404, "b": 6.387, "c": 7.692}, "sites": [["Na", "4a", 0, 0, 0], ["V", "4c", 0.1726, 0.25, 0.2871], ["P", "4c", 0.3773, 0.25, 0.8933], ["O", "4c", 0.057, 0.25, 0.5081], ["O", "4c", 0.2168, 0.25, 0.022], ["O", "4c", 0.3925, 0.25, 0.3233], ["O", "8d", 0.1343, 0.5576, 0.2726]], "relaxed_in": "r²SCAN+U (U = 1 eV on V)", "starting_structure": "a calculated one from the Materials Project"}, "values": {"refractive_index_at_long_wavelengths": 1.83, "electronic_permittivity": 3.35, "refractive_index_at_589_nm": 1.87, "refractive_index_at_589_nm_by_polarisation": {"along a": 2.02, "along b": 1.82, "along c": 1.77}, "birefringence_at_long_wavelengths": 0.223, "birefringence_at_589_nm": 0.249, "abbe_number": 28, "onset_of_direct_absorption_at_1_per_μm_eV": 3.55, "onset_above_band_gap_eV": 0.2, "onset_of_direct_absorption_at_10_per_μm_eV": 4.71, "direct_absorption_at_589_nm_per_μm": 0, "efficiency_of_an_ideal_solar_cell_0.5_μm_thick_by_direct_absorption_percent": 1.0}, "ground_state": {"method": "r²SCAN+U", "program": "dft", "energy_above_hull_meV_per_atom": 32, "magnetic_order": "antiferromagnetic"}, "notes_on_the_results": {"notes": ["Every transition is moved up by 1.58 eV, which makes the least direct gap 3.39 eV, as in HSE06. The band gap in HSE06 is 3.34 eV, and without phonons nothing is absorbed between the two.", "The transition across r²SCAN+U's least direct gap, at the zone-boundary point k = (0, 0.5, 0.5), is forbidden or nearly so: its Kane energy 2|p|²/m is under 0.01 eV. The first transition at that point whose mean Kane energy is 1 eV or more lies 2.69 eV higher.", "Some polarisation reaches 1 per μm at 3.47 eV, and each has done so by 4.42 eV. But they don't all reach it at once until 4.71 eV. By axis, it is first reached at 3.47 eV along a, 4.18 eV along b and 4.41 eV along c.", "Up to 10 eV, the mean ε₂, smoothed by 0.1 eV, has peaks of 2.1 at 5.6 eV, 3.4 at 6.3 eV and 3.8 at 7.0 eV.", "The remaining notes are on the crystal's structure and ground state.", "The crystal lies 32 meV per atom above another structure of this formula, a measured one (COD 8104522) in space group P2_1/c."]}, "run_times": {"this_property": ["HSE06 single point with band energies (32 atoms, 36 k-points, bands at 7 k-points, spin-polarised): 1.8 min on 16 vCPUs (AMD EPYC).", "r²SCAN+U single point with independent-particle optics (32 atoms, 120 k-points, 60-point k-mesh for the optics, 218 bands, k·p interpolation between the k-points, spin-polarised): 98 s on 16 vCPUs (AMD EPYC).", "r²SCAN+U single point with independent-particle optics (32 atoms, 120 k-points, 1 k-point for the optics, 64 empty bands, spin-polarised): 89 s on 16 vCPUs (AMD EPYC).", "Together these used 78 vCPU-minutes."]}}